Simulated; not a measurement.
{"formula": "V5O12", "space_group": "C2", "property": "Bader charges", "method": {"name": "r²SCAN+U (U = 1 eV on V), with Bader's analysis of the density", "program": "our DFT code", "known_error": "In our tests on over 100 crystals, our DFT code's and VASP's mean charges of an element differed by 0.01 e in the median, and by about 0.3 e at most, in perchlorates, where our DFT code's match a calculation with all the electrons."}, "notes": ["Sites are numbered by element in the order of the structure's list, and are given only where an element's atoms differ by 0.05 e or more.", "A Bader charge is not an oxidation state: in a salt it's usually smaller, and in an alloy it also counts how the atoms share the space.", "Our own script averages the atoms' charges, and gives any maximum of the density on a bond between two like atoms of a non-metal or metalloid to those atoms.", "The remaining notes are on the crystal's structure and ground state.", "r²SCAN+U can choose the wrong magnetic order, or give one to a crystal that really has none.", "A U can give moments to a compound with one d electron that really has none, as it does the metal SrVO₃, and VO₂, whose ions really pair."], "caution": "The crystal's structure or ground state is in some doubt; see the notes after the results.", "structure": {"cell": {"a": 5.37, "b": 8.171, "c": 8.945, "beta": 95.15}, "sites": [["V", "2a", 0, 0, 0], ["V", "2a", 0, 0.3849, 0], ["V", "2b", 0, 0.8193, 0.5], ["V", "4c", 0.2083, 0.1686, 0.2809], ["O", "4c", 0.048, 0.1911, 0.8678], ["O", "4c", 0.0487, 0.6859, 0.3569], ["O", "4c", 0.1141, 0.0131, 0.3745], ["O", "4c", 0.166, 0.5182, 0.888], ["O", "4c", 0.1779, 0.331, 0.4018], ["O", "4c", 0.1841, 0.862, 0.8965]], "relaxed_in": "r²SCAN+U (U = 1 eV on V)", "starting_structure": "a calculated one from the Alexandria database"}, "values": {"mean_charges_e": {"V": 2.32, "O": -0.96}, "charges_of_unlike_sites_e": {"V1": 2.21, "V2": 2.36, "V3": 2.35, "V4": 2.33, "O1": -1.07, "O2": -0.88, "O3": -0.86, "O4": -1.06, "O5": -0.89, "O6": -1.03}, "mean_basin_volumes_Å3": {"V": 6.5, "O": 13.6}}, "ground_state": {"method": "r²SCAN+U", "program": "our DFT code", "energy_above_hull_meV_per_atom": 109, "magnetic_order": "ferromagnetic", "kind_of_order_is_decided_in_this_method": false}, "notes_on_the_results": {"notes": ["The remaining notes are on the crystal's structure and ground state.", "Another structure of this formula, one from the Materials Project in space group P2_1/c, lies 81 meV per atom below the crystal.", "The magnetic order is undecided, since the lowest states are too close to rank with confidence."]}, "run_times": {"this_property": ["Our DFT code, r²SCAN+U single point with Bader charges (17 atoms, 240 k-points, spin-polarised): 49 s on 16 vCPUs (AMD EPYC)."]}}